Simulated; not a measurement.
{"formula": "RbGaCr2O8", "space_group": "C2/m", "property": "lattice thermal conductivity", "of": {"temperature_K": 600}, "method": {"name": "the phonons' Boltzmann equation with three-phonon, four-phonon and isotope scattering, and wave-like tunnelling between branches, on forces from r²SCAN", "program": "The DFT code, phono3py 4.13 and FourPhonon 1.3, with our own scripts for the force constants", "known_error": "In our tests near 300 K, some in PBEsol, crystals that were too anharmonic for this method or had imaginary modes came out at 0.3 to 4 times the measured value."}, "notes": ["The crystal is taken as perfectly ordered, and any mixing of its elements on one kind of site, as in a solid solution, would usually lower the conductivity, and greatly if their masses differ widely.", "An element's sites are numbered in the order in which the structure lists them.", "Wavevectors q are in the reciprocal axes of the conventional cell.", "The remaining notes are on the crystal's structure and ground state.", "In a chromate or an alkali metal's vanadate, the gap in r²SCAN can be too wide, as four were by 15 to 23% in our tests."], "caution": "Some of these results are doubtful; see the notes after them.", "values": {"conductivity_W_per_m_K": null}, "structure": {"cell": {"a": 8.59, "b": 5.442, "c": 8.035, "beta": 95.94}, "sites": [["Rb", "2a", 0, 0, 0], ["Ga", "2c", 0, 0, 0.5], ["Cr", "4i", 0.3771, 0, 0.695], ["O", "4i", 0.2278, 0, 0.5518], ["O", "4i", 0.3231, 0, 0.8794], ["O", "8j", 0.0159, 0.2491, 0.327]], "relaxed_in": "r²SCAN", "starting_structure": "a calculated one from the Materials Cloud three-dimensional crystals database, as copied in the data set Massive Atomic Diversity"}, "ground_state": {"method": "r²SCAN", "program": "dft", "energy_above_hull_meV_per_atom": 0, "magnetic_order": "none"}, "notes_on_the_results": {"notes": ["The conductivity isn't settled, since at 600 K the calculated widths of its phonons are on average 11.7% of their frequencies, and we trust this perturbation theory only up to 8%. Without four-phonon scattering, whose calculated rates are unsure once they are so high, the mean width would be 6.0%. The fitted force constants give no imaginary phonon.", "The solution itself came to 0.85 W/(m K), as a mean over directions. That and the figures below may be far off, and count as no values. In our tests, crystals that were too anharmonic mostly came out at 0.4 to 0.9 times their measured conductivities, but CuI at 4 times. The force constants were fitted to the forces in 118 randomly displaced supercells, with Born charges found by perturbation theory with r²SCAN.", "By direction, the solution came to 0.83 W/(m K) along a, 1.15 along b and 0.56 along c.", "The heat capacity is 2.39 MJ/(m³ K). In displacements as large as classical thermal motion's, the cubic forces are 20% of the harmonic ones. The strongest bonds set that figure, which says little of a loosely held atom. Over all the modes, most of which carry little heat, the phonons' widths are on average 11.7% of their frequencies, and would be 6.0% without four-phonon scattering. Four-phonon collisions make 42% of the scattering of those that carry the heat.", "Half of the heat is carried by phonons below 90 cm⁻¹, and nine tenths below 397, in a spectrum that reaches 1041 and whose widest gap runs from 479 to 815. Half is carried by free paths of over 0.71 nm, in modes that hold 5.0% of the heat capacity. Half is carried by phonons that are faster than 1.9 km/s, and half by those that live longer than 0.42 ps. These medians follow whichever modes still carry the heat, so more scattering can raise them. Those figures are of the mean over directions. In the worst one, half of the heat is carried by modes that hold 0.31% of the heat capacity, and the carriers' velocities have a median component that way of 1.6 km/s, and their lifetimes a median of 1.4 ps. In the best, those are 3.9%, 1.6 km/s and 0.36 ps.", "By frequency, in steps of 100 cm⁻¹ from zero, the shares of the heat are 52, 19, 11, 8, 3, 0, 0, 0 and 3%, with 4% above 900. By branch, counted from the lowest at each wavevector, the first 6 carry 11, 14, 17, 5, 4 and 2%, and the other 30 together 47%.", "These are the 8 modes with the largest shares of the heat on this mesh of 630 wavevectors, each with its number of equivalent wavevectors, its frequency, speed and lifetime, and their joint share: branch 3 at q = (0, 0, 1/7), ×2, 22 cm⁻¹, 3.6 km/s, 6.8 ps, 2.6%; branch 3 at q = (0, 1/9, 0), ×2, 41 cm⁻¹, 5.4 km/s, 2.4 ps, 2.5%; branch 3 at q = (0, 1/9, 1/7), ×4, 45 cm⁻¹, 4.8 km/s, 1.7 ps, 2.2%; branch 2 at q = (1/5, 0, 0), ×2, 21 cm⁻¹, 2.5 km/s, 7.7 ps, 2.0%; branch 3 at q = (1/5, 0, 0), ×2, 29 cm⁻¹, 3.4 km/s, 3.0 ps, 1.5%; branch 1 at q = (1/5, 0, −1/7), ×2, 20 cm⁻¹, 2.1 km/s, 7.1 ps, 1.1%; branch 3 at q = (1/5, 1/9, 1/7), ×4, 51 cm⁻¹, 3.8 km/s, 1.4 ps, 1.1%; branch 1 at q = (0, 1/9, 1/7), ×4, 20 cm⁻¹, 2.3 km/s, 3.3 ps, 1.0%. The modes nearest Γ also stand for the longer waves that the mesh misses, so their shares, and those of the lowest frequencies, depend on the mesh. The four-phonon rates are sampled at random, so the lifetime and share of a mode that is scattered mostly that way can be far off.", "It would be 47% higher without four-phonon scattering, the same with one isotope of each element, and the same by relaxation times, which treat every collision as resisting the flow. Tunnelling between modes gives 57% of it, or 0.48 W/(m K), which is left out of the shares of the heat above. Our own correction for the longest sound waves, which phono3py's mesh samples poorly, gives 4% of the conductivity. In grains of 100 nm, whose walls scatter every phonon, it is 0.83 W/(m K), or 98% as much. That includes 0.48 W/(m K) of tunnelling, which was calculated again with the walls' scattering added to the modes' widths. Of the heat in those grains, tunnelling aside, half is carried below 100 cm⁻¹ and nine tenths below 404, and the lowest three branches carry 39%. With tunnelling, the conductivity within such a grain is 0.82 W/(m K) along a, 1.13 along b and 0.55 along c. Tunnelling isn't calculated again for the mean values without four-phonon scattering and with one isotope of each element, but is held at 0.48 W/(m K).", "By the fitted force constants, the lowest optical mode at Γ is 55 cm⁻¹, moving the atoms mostly along a, with 76% of its kinetic energy on Rb; and the lowest mode of the waves that double the cell, at q = (0, 0, 1/2), is 31 cm⁻¹, moving the atoms mostly along a, with 41% of its kinetic energy on O (21% on O3 and 12% on O1), 34% on Cr and 26% on Ga. Under 40 cm⁻¹ the fit can be off by tens of cm⁻¹, and can hide a weak instability. A mode can be low because its atoms are heavy, so these shares needn't show which atom is held most loosely.", "At 600 K its phonons are strongly damped. Heat then also shifts their frequencies, which is left out, and can change the value by a third or more.", "A separate calculation of its harmonic spectrum, by frozen waves, found no imaginary mode at its own wavevectors."]}, "run_times": {"this_property": ["Drawing of randomly displaced supercells: 2 s on 4 vCPUs (AMD EPYC).", "r²SCAN single point, 62 runs: from 13 s (36 atoms, 6 k-points) to 25 s (60 atoms, 4 k-points) on 4 vCPUs (AMD EPYC), summing to 20 min.", "r²SCAN single point, 60 runs: from 7 s (48 atoms, 2×2×2 k-mesh) to 13 s (60 atoms, 2×2×2 k-mesh) on 16 vCPUs, summing to 9.8 min.", "r²SCAN DFPT permittivity and Born charges with their ground state (12 atoms, 96 k-points, further k-points of its own for the field's response): 14 s on 16 vCPUs (AMD EPYC).", "phono3py and FourPhonon, phonon Boltzmann transport with three-phonon scattering and randomly sampled four-phonon processes, after a fit of force constants to given forces (12 atoms, 630 three-phonon q-points): 5.5 min on 16 vCPUs (Intel Xeon).", "Together these used 5.5 vCPU-hours."]}}